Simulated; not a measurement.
{"formula": "RbNaAgSb", "space_group": "P2_1/m", "property": "refractive index and optical absorption", "method": {"name": "r²SCAN+rVV10 by independent particles, moved to HSE06's gap, without excitons, local fields, phonons or spin–orbit coupling", "program": "dft", "known_error": "In our tests on 54 crystals with direct gaps over 1.2 eV, it missed the refractive index measured below the gap by 3% on average, while Abbe numbers were about a quarter too high, and absorption near the edge was often only half the measured."}, "notes": ["If p, d or f levels of Sb form a band edge, spin–orbit coupling mixes them, which can brighten a weak or forbidden transition, though not one that parity forbids, and can shrink the spread between polarisations.", "The onsets share the error of HSE06's gap. In our tests on 80 compounds of Cu or Ag, HSE06 missed the measured gap by 0.35 eV on average, and was usually too narrow.", "Coordinates of k are in the reciprocal axes of the conventional cell.", "The remaining notes are on the crystal's structure and ground state.", "Without spin–orbit coupling, a narrow gap in r²SCAN+rVV10 of a compound of Sb, Te, Hg or Tl can be too wide as well as too narrow."], "caution": "Some of these results are doubtful; see the notes after them.", "structure": {"cell": {"a": 5.871, "b": 5.812, "c": 7.546, "beta": 105.87}, "sites": [["Rb", "2e", 0.4198, 0.25, 0.8144], ["Na", "2e", 0.7923, 0.25, 0.5055], ["Ag", "2a", 0, 0, 0], ["Sb", "2e", 0.2121, 0.25, 0.3005]], "relaxed_in": "r²SCAN+rVV10", "starting_structure": "a calculated one from the Open Quantum Materials Database"}, "values": {"refractive_index_at_long_wavelengths": 2.86, "electronic_permittivity": 8.19, "refractive_index_at_589_nm": 3.49, "refractive_index_at_589_nm_by_polarisation": {"at 22° from a": 3.0, "along b": 3.48, "at 38° from c": 4.03}, "birefringence_at_long_wavelengths": 0.587, "birefringence_at_589_nm": 1.034, "abbe_number": null, "onset_of_direct_absorption_at_1_per_μm_eV": 1.56, "onset_above_band_gap_eV": 0.49, "onset_of_direct_absorption_at_10_per_μm_eV": 2.18, "direct_absorption_at_589_nm_per_μm": 9.7, "efficiency_of_an_ideal_solar_cell_0.5_μm_thick_by_direct_absorption_percent": 19.2}, "ground_state": {"method": "r²SCAN+rVV10", "program": "dft", "energy_above_hull_meV_per_atom": 7, "magnetic_order": "none"}, "notes_on_the_results": {"notes": ["Every transition is moved up by 0.23 eV, which makes the least direct gap 1.47 eV, as in HSE06. The band gap in HSE06 is 1.07 eV, and without phonons nothing is absorbed between the two.", "The transition across r²SCAN+rVV10's least direct gap, at a point near k = (0.02, 0, −0.29), is forbidden or nearly so: its Kane energy 2|p|²/m is under 0.01 eV. The first transition at that point whose mean Kane energy is 1 eV or more lies 0.12 eV higher.", "Some polarisation reaches 1 per μm at 1.54 eV, and at 2.13 eV all of them do, a spread of 0.59 eV. The first polarisation lies along b and the last at 8° from a, 90° apart.", "Up to 8 eV, the mean ε₂, smoothed by 0.1 eV, has a peak of 14 at 2.8 eV.", "Light of 589 nm lies above the direct gap, so the index there is the real part of a complex one, which we haven't tested and which can change fast with the wavelength. The mean index rises by 0.7274 from 656 to 486 nm, for an Abbe number of 3.4, which doesn't count, since the crystal absorbs at or near those wavelengths.", "Sunlight (AM1.5G) offers 44.9 mA/cm² above the band gap of 1.07 eV, of which a film 500 nm thick on a mirror, with no reflection at its front, absorbs 27.4 by direct transitions. With only the radiative loss of a perfect absorber with that gap, a film's efficiency would be 19.2%. With so indirect a gap a real film also absorbs with a phonon's help, as silicon does, and could be far more efficient.", "Spin–orbit coupling, which is left out, narrows the least direct gap by 0.10 eV, and may move the onsets by as much."]}, "run_times": {"this_property": ["HSE06 single point with band energies (8 atoms, 80 k-points, bands at 2 k-points): 21 s on 16 vCPUs (Intel Xeon).", "r²SCAN+rVV10 single point with independent-particle optics (8 atoms, 120 k-points, 60-point k-mesh for the optics, 96 bands, k·p interpolation between the k-points): 28 s on 4 vCPUs (AMD EPYC).", "r²SCAN+rVV10 single point with independent-particle optics (8 atoms, 120 k-points, 1 k-point for the optics, 14 empty bands): 18 s on 4 vCPUs (AMD EPYC).", "Together these used 8.7 vCPU-minutes."]}}